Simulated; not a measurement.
{"formula": "BaInAs", "space_group": "P3m1", "property": "effective masses", "method": {"name": "r²SCAN+rVV10 without spin–orbit coupling or phonons, as the bare bands' conductivity masses, averaged over each edge's carriers at 300 K", "program": "The DFT code and BoltzTraP2 26.3.1", "known_error": "In our tests against HSE06 with spin–orbit coupling, r²SCAN's mean masses were 8% off for the electrons of 12 semiconductors and 13% off for the holes of nine, which were mostly too light."}, "notes": ["A carrier's mass is the harmonic mean over directions.", "The distance to the next band is the least at one k-point, among the states within 0.1 eV of the edge.", "Spin–orbit coupling on its heavy atoms can change the masses markedly.", "Coordinates of k are in the reciprocal axes of the conventional cell."], "caution": "The crystal's structure or ground state is in some doubt; see the notes after the results.", "values": {"electron_mass_mₑ": 0.49, "electron_masses_by_direction_mₑ": {"in the ab plane": 0.42, "along c": 0.77}, "electron_density_of_states_mass_mₑ": 1.2, "effective_density_of_conduction_states_at_300_K_per_cm3": 3.4e+19, "conduction_bottom_at": "M", "distance_to_the_next_conduction_band_eV": 0.52, "hole_mass_mₑ": 0.35, "hole_masses_by_direction_mₑ": {"in the ab plane": 0.37, "along c": 0.31}, "hole_density_of_states_mass_mₑ": 1.3, "effective_density_of_valence_states_at_300_K_per_cm3": 3.6e+19, "valence_top_at": "near k = (0.08, 0, 0.47)", "distance_to_the_next_valence_band_eV": 1.33}, "structure": {"cell": {"a": 4.465, "c": 5.633}, "sites": [["Ba", "1a", 0, 0, 0], ["In", "1b", "1/3", "2/3", 0.4386], ["As", "1c", "2/3", "1/3", 0.6499]], "relaxed_in": "r²SCAN+rVV10", "starting_structure": "a calculated one from the Alexandria database"}, "ground_state": {"method": "r²SCAN+rVV10", "program": "dft", "energy_above_hull_meV_per_atom": 113, "magnetic_order": "none"}, "notes_on_the_results": {"notes": ["The remaining notes are on the crystal's structure and ground state.", "The crystal lies 113 meV per atom above another structure of this formula, one from OQMD in space group Pnma.", "At its size, the gap in r²SCAN+rVV10 is typically 20 to 40% too narrow, by our tests, and can be under half the real one."]}, "run_times": {"this_property": ["r²SCAN+rVV10 single point with band energies, 7 runs (3 atoms, 288 k-points): from 8 s (bands at 1 k-point) to 26 s (bands at 62 k-points) on 4 vCPUs, summing to 1.8 min.", "BoltzTraP2, band interpolation and Boltzmann transport (3 atoms, 2 bands, 766 irreducible k-points): 45 s on 4 vCPUs (AMD EPYC).", "Together these used 10 vCPU-minutes."]}}